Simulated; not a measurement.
{"formula": "IrICl2", "space_group": "P-1", "property": "spin–orbit splittings at the band edges", "method": {"name": "r²SCAN with spin–orbit coupling", "program": "dft", "known_error": "In our tests on 11 semiconductors with no atom heavier than tellurium, r²SCAN's split-off energies were typically 5% under the measured ones (in Carrier and Wei, arXiv:cond-mat/0403409), while its gaps are usually too narrow, and its spin splittings have had only one test against measurement (Sakano et al., arXiv:1205.3005)."}, "notes": ["The bands, and so the gap, were made self-consistent with spin–orbit coupling, with no atom moved.", "The crystal has an inversion, which with time reversal keeps every level twofold, so no band's spins are split.", "Coordinates of k are in the reciprocal axes of the conventional cell.", "The remaining notes are on the crystal's structure and ground state.", "In our tests on compounds of Rh, Ir, Pd, Pt or Au with oxygen or a halogen, the gap in r²SCAN+rVV10 was typically 30 to 50% narrower than HSE06's, which may itself be too wide."], "values": {"r²SCAN_gap_without_the_coupling_eV": 1.69, "r²SCAN_gap_with_the_coupling_eV": 1.63, "valence_top_at": "near k = (0.04, 0.46, −0.12)", "conduction_bottom_at": "near k = (0.25, 0.33, 0.63)", "valence_spin_splitting_meV": 0, "valence_spin_splitting_coefficient_α_eV_Å": 0, "conduction_spin_splitting_meV": 0, "conduction_spin_splitting_coefficient_α_eV_Å": 0}, "structure": {"cell": {"a": 6.113, "b": 6.42, "c": 7.074, "alpha": 62.83, "beta": 63.56, "gamma": 61.74}, "sites": [["Ir", "2i", 0.1712, 0.1579, 0.0005], ["I", "2i", 0.2473, 0.5853, 0.7572], ["Cl", "2i", 0.0619, 0.785, 0.2194], ["Cl", "2i", 0.427, 0.0665, 0.2167]], "relaxed_in": "r²SCAN+rVV10", "starting_structure": "a calculated one from the Open Quantum Materials Database"}, "ground_state": {"method": "r²SCAN+rVV10", "program": "dft", "energy_above_hull_meV_per_atom": 12, "magnetic_order": "none"}, "notes_on_the_results": {"notes": ["Without the coupling, the valence edge at the zone-boundary point k = (0, 0.5, 0) has three levels within 652 meV. With it, the second pair of levels there lies 477 meV lower than the first, and the third 790 meV lower. The closest fit to one threefold level has a split-off energy of 367 meV. That doesn't count as a value, since levels so far apart may be unrelated, and fit by chance.", "Without the coupling, the conduction edge isn't a threefold level that lies clear of the other bands, so it gets no split-off energy."]}, "run_times": {"this_property": ["r²SCAN single point (8 atoms, 48 k-points): 22 s on 4 vCPUs (Intel Xeon).", "r²SCAN single point (8 atoms, 210 k-points): 14 s on 16 vCPUs (Intel Xeon).", "r²SCAN single point with band energies (8 atoms, 48 k-points, bands at 198 k-points): 5 s on 16 vCPUs (AMD EPYC).", "r²SCAN single point with band energies, 2 runs (8 atoms, 48 k-points): 12 s (bands at 105 k-points) and 12 s (bands at 45 k-points) on 4 vCPUs (Intel Xeon).", "r²SCAN+SOC single point with band energies (8 atoms, 48 k-points, with a search for the band edges over many further k-points): 13 s on 16 vCPUs (Intel Xeon).", "Together these used 12 vCPU-minutes."]}}